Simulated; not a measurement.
{"formula": "Ca3AsCl3", "space_group": "Pm-3m", "property": "point defect", "of": {"defect": "interstitial Cl"}, "method": {"name": "r²SCAN+rVV10 supercell at one k-point, searched from several starting structures in PBEsol, corrected for its size, and set against HSE06's band edges", "program": "VASP 6.6.1, with our DFT code for the band edges and the permittivity, and pydefect 0.10.1 for the correction", "known_error": "This sort of defect wasn't checked systematically, but donors' levels deeper than 0.1 eV were 0.4 eV from measured ones on average, and anion vacancies' 0.6 eV, and localised holes were up to 0.8 eV too deep; formation energies were 0.5 eV off for Schottky and Frenkel pairs, nearly all in halides, and a like calculation of neutral oxygen vacancies was 0.8 eV off."}, "notes": ["Only a few of its possible places were calculated, so a lower one may have been missed. Only the nearest neighbours are listed, so longer bonds may be left out. HSE06 often makes so wide a gap too narrow, by a few tenths of an eV or, in the widest, by over 2 eV, so levels may lie further from one edge or both than is given, and one just inside the true gap may be missed. The edges' error also passes into the formation energies of charged states, and of those with a shallow or localised carrier.", "The remaining notes are on the crystal's structure and ground state.", "The gap in r²SCAN+rVV10 is typically 20 to 30% too narrow, by our tests."], "caution": "Some of these results are doubtful; see the notes after them.", "values": {"host_band_gap_eV": 2.73, "stable_charges": [0, -1], "further_charges_may_be_stable": true, "transition_levels": [{"charges": "0/-1", "above_valence_band_eV": 0.4, "below_conduction_band_eV": 2.33, "kind": "hole localised at the defect"}], "formation_energy_with_fermi_level_at_valence_band_top_eV": {"0": 1.88, "-1": 2.28}, "formation_energy_with_fermi_level_in_mid_gap_eV": 0.92, "growth_for_these_energies": {"favours_the_defect": "most", "chemical_potentials_from_elements_at_0_K_eV": {"Cl": -2.97}, "in_equilibrium_with": ["solid CaCl₂ (structure by analogy)", "solid CaAsCl (structure by analogy)"]}, "opposite_growth": {"chemical_potentials_from_elements_at_0_K_eV": {"Cl": -4.3}, "in_equilibrium_with": ["elemental Ca", "solid Ca₂AsCl from Alexandria"], "adds_to_formation_energy_eV": 1.33}, "unpaired_electrons": {"0": 1, "-1": 0}, "capture_of_a_carrier": {"charge_before": 0, "captures": "electron", "zero_phonon_line_eV": 2.33, "relaxation_energy_eV": 0.66, "mean_phonon_energy_meV": 27, "huang_rhys_factor": 24.4, "classical_barrier_to_nonradiative_capture_eV": 1.05, "emission_peak_if_radiative_eV": 1.66, "emission_width_at_300_K_eV": 0.45}}, "structure": {"cell": {"a": 5.716}, "sites": [["Ca", "3c", 0, 0.5, 0.5], ["As", "1b", 0.5, 0.5, 0.5], ["Cl", "3d", 0.5, 0, 0]], "relaxed_in": "r²SCAN+rVV10", "starting_structure": "a calculated one from the Materials Project"}, "ground_state": {"method": "r²SCAN+rVV10", "program": "our DFT code", "energy_above_hull_meV_per_atom": 0, "magnetic_order": "none"}, "notes_on_the_results": {"notes": ["Charges from +1 to −1 were calculated, in a supercell of 56 atoms whose images lie 11.4 Å apart. There, at one k-point, VASP relaxed nine defect structures with PBEsol, and then, with r²SCAN+rVV10, the best at each charge that the defect held. A relaxation stops, often at its first step in the second functional, once it is predicted to gain under 4 meV more in the first or 8 meV in the second, and that gain is counted. One that runs out of steps may have up to 50 meV left. The size correction (after Kumagai and Oba) uses a static permittivity of 9.4.", "Aligned by the mean electrostatic potential, HSE06's valence-band top lies 0.29 eV below r²SCAN+rVV10's, and its conduction-band bottom 0.31 eV above r²SCAN+rVV10's, whose gap is 2.12 eV with the supercell's settings. Unless it is said below, a deep level stays put while those edges move, so its depth changes by that edge's shift.", "At the level (0/−1) the hole is localised on a single As (one with 6 Ca neighbours). Its energy is taken from the orbital that it empties, in the distorted cell with that orbital filled, since r²SCAN would spread it out, and moves with the valence-band top from r²SCAN to HSE06. It isn't known whether the defect can turn positive, since no starting structure put a second hole into the first one's distortion.", "At a charge of −1, it has 3 Ca at 2.84 Å and 3 Cl at 3.20 Å, and 3 Cl atoms have moved 0.9 Å away from it. At a charge of 0 the defect has the localised hole. 56% of its orbital is on one As, with 11% on one Cl nearby. The As's 6 bonds to Ca, of 2.83 to 2.88 Å, lengthen by between 0.03 and 0.07 Å. Farther out, one Cl at 3.74 Å moves most, by 0.38 Å inwards.", "At a charge of 0 the defect can capture an electron from the conduction-band bottom, which frees 2.33 eV. The atoms then move, by 3.3 amu^½ Å in mass-weighted distance, and give 0.66 eV to phonons, so the emission peaks at 1.66 eV. Of that relaxation, 0.25 eV is the correction for the cell's size, mostly for the ions' polarisation beyond it. The motion and its forces are only those within the cell. By the forces that set off that motion, the phonons' mean energy is 27 meV, and so the Huang–Rhys factor is 24. That makes the band 0.32 eV wide at half its height in the cold, and 0.45 eV at 300 K. The two states' parabolas cross 1.0 eV up, which is the classical barrier to capture without light. Any error in HSE06's gap passes into these energies. Stiff modes rule the phonons' mean energy, so the Huang–Rhys factor is a lower bound. In our tests in GaN, this method's emission peaks were 0.15 to 0.9 eV too low.", "With the Fermi level at the valence-band top, the formation energy is 3.02 eV at a charge of +1. By these runs that charge is never stable, and in a larger cell the defect may not keep it.", "Cl₂ is taken as no richer than at 1000 K and 1 bar, and all else is at 0 K. With the Fermi level less than 0.45 eV below the conduction-band bottom its energy is below zero, so it would form until it had pushed the Fermi level back."]}, "run_times": {"this_property": ["Our DFT code, r²SCAN single point, 2 runs (7 atoms): 3 s (54 k-points) and 5 s (256 k-points) on 4 vCPUs (Intel Xeon).", "Our DFT code, r²SCAN single point with band energies, 3 runs (7 atoms): from 3 s (54 k-points, bands at 3 k-points) to 6 s (54 k-points, bands at 36 k-points) on 4 vCPUs (Intel Xeon), summing to 13 s.", "Our DFT code, HSE06 single point (7 atoms, 54 k-points): 40 s on 16 vCPUs (Intel Xeon).", "Our DFT code, r²SCAN DFPT Γ-point phonons, permittivity and Born charges with their ground state (7 atoms, 5×5×5 k-mesh, 6×6×6 k-mesh for the field's response in a reduced basis): 52 s on 16 vCPUs (Intel Xeon).", "pydefect, finite-size charge corrections, 15 runs: 2 to 3 s each on 4 vCPUs (AMD EPYC), summing to 35 s.", "Its runs, timed or not, include those on the perfect crystal, and any on an element, but not those behind its hull of competing phases."]}}